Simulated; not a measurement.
{"formula": "HfZrNi4Al2", "space_group": "P-6m2", "property": "orbital make-up of the electronic states", "method": {"name": "r²SCAN, with Löwdin's projections of the states", "program": "our DFT code", "known_error": "In our tests on 61 crystals, our DFT code and VASP agreed within 0.05 eV on a centre and 1 point on a share nine times in ten, but another choice of orbitals often changes a share by 10 to 60% of itself, and typically moves a centre by 0.1 eV, or by 0.3 for an early metal's d and 0.7 for a metal's p."}, "notes": ["Our DFT code projects the states on free atoms' orbitals, made orthogonal by Löwdin's method, and our own script averages over energy, so counts and shares are approximate.", "A shell's centre is the mean energy of the middle 80% of its filled states, over all its element's atoms, and its marks are the means around their 10% and 90% points. Its count includes its share of the bonds, so a formally empty shell has one too.", "Energies are from the Fermi level, and states are counted down to −12 eV, or −17 for Hf 5d, Zr 4d and Al 3p. A shell may have gaps between its marks, so its centre is a mean and needn't be a level. Weight in a distant band can pull a mark far out, and the centre too.", "Densities of states are of both spins, and are converged to about 5%, except beside narrow peaks and in dips. Those at the Fermi level are averaged over about 0.1 eV, so beside a steep edge they take in its tail.", "The rest of the states lies in shells that aren't named, such as most elements' outer s, or in no orbital, as between the atoms. Most metals' empty p shells aren't projected on, so their neighbours' counts and shares take in part of that weight.", "These states are calculated without spin–orbit coupling, which would split Hf 5d."], "structure": {"cell": {"a": 4.057, "c": 8.046}, "sites": [["Hf", "1a", 0, 0, 0], ["Zr", "1d", "1/3", "2/3", 0.5], ["Ni", "2g", 0, 0, 0.332], ["Ni", "2h", "1/3", "2/3", 0.1645], ["Al", "2i", "2/3", "1/3", 0.2478]], "relaxed_in": "r²SCAN", "starting_structure": "a calculated one from the Open Quantum Materials Database"}, "values": {"filled_shells": {"Hf 5d": {"electrons_per_atom": 3.1, "centre_eV": -2.54, "lower_mark_eV": -5.3, "upper_mark_eV": -0.4}, "Zr 4d": {"electrons_per_atom": 3.1, "centre_eV": -2.34, "lower_mark_eV": -5.0, "upper_mark_eV": -0.4}, "Ni 3d": {"electrons_per_atom": 8.8, "centre_eV": -2.11, "lower_mark_eV": -3.4, "upper_mark_eV": -1.0}, "Al 3p": {"electrons_per_atom": 2.5, "centre_eV": -3.01, "lower_mark_eV": -5.8, "upper_mark_eV": -0.3}}, "states_at_the_fermi_level_per_eV_per_atom": 0.67, "mean_states_per_eV_per_atom_in_ranges_from_the_fermi_level": {"−1.5 to 0 eV": 1.08, "−0.3 to 0 eV": 0.79, "0 to 0.3 eV": 0.42, "0 to 1.5 eV": 0.43}, "shares_at_the_fermi_level_percent": {"Ni 3d": 28, "Al 3p": 27, "Zr 4d": 16, "Hf 5d": 15, "the rest": 14}, "states_at_the_fermi_level_per_eV_per_atom_of_its_element": {"Hf 5d": 0.79, "Zr 4d": 0.87, "Ni 3d": 0.38, "Al 3p": 0.72}}, "ground_state": {"method": "r²SCAN", "program": "our DFT code", "energy_above_hull_meV_per_atom": 0, "magnetic_order": "none"}, "notes_on_the_results": {"notes": ["Within 1.5 eV of the Fermi level the density of states, per eV and atom and averaged over about 0.1 eV, is highest (2.37) at the lower end of that range. Within 1.5 eV of the Fermi level it is lowest (0.21) at the upper end of that range."]}, "run_times": {"this_property": ["Our DFT code, r²SCAN single point with density of states (8 atoms, 500 k-points, 2,888-point k-mesh for the density of states): 46 s on 4 vCPUs (AMD EPYC)."]}}